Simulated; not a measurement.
{"formula": "Rb2Ag2PaTe4", "space_group": "C2/m", "property": "refractive index and optical absorption", "method": {"name": "r²SCAN+rVV10 by independent particles, moved to HSE06's gap, without excitons, local fields, phonons or spin–orbit coupling", "program": "dft", "known_error": "We have no test on magnets, and in our tests on 54 other crystals with direct gaps over 1.2 eV, it missed the refractive index measured below the gap by 3% on average."}, "notes": ["In a magnet one shift for all transitions is crude, and those within an ion's own shell, which colour many such crystals, are missing. With Pa, spin–orbit coupling could lower the edge by anything from almost nothing to about 1.2 eV, and no value from this spectrum is corrected for that. If p, d or f levels of Pa and Te form a band edge, spin–orbit coupling mixes them, which can brighten a weak or forbidden transition, though not one that parity forbids, and can shrink the spread between polarisations. r²SCAN+rVV10 misplaces the f levels of Pa, so the transitions from or to them are unreliable.", "Spin–orbit coupling, which is left out, splits a partly filled f shell, and may change the gap and this spectrum markedly.", "The onsets share the error of HSE06's gap. We have no test on such magnets, and in our tests on four magnetic dioxides of actinides HSE06 missed the measured gap by 0.3 eV on average.", "The remaining notes are on the crystal's structure and ground state.", "Few compounds of Pa have been made, so a missing competing phase is likelier than usual.", "A partly filled 5f shell has several states in r²SCAN, and a calculation can end in one that is up to 0.1 eV per atom above the lowest, with another gap and another ranking of the magnetic orders.", "With moments on an open 5f shell, the gap in r²SCAN+rVV10 was typically one to two thirds of HSE06's in our tests, both without spin–orbit coupling, which may narrow them.", "With spin–orbit coupling a gap in r²SCAN+rVV10 is usually too narrow, so it needn't be nearer the real one than the gap without.", "r²SCAN+rVV10 can choose the wrong magnetic order, or give one to a crystal that really has none."], "caution": "Some of these results are doubtful; see the notes after them.", "structure": {"cell": {"a": 16.398, "b": 4.522, "c": 8.607, "beta": 109.73}, "sites": [["Rb", "4i", 0.1347, 0, 0.5721], ["Ag", "4i", 0.3152, 0, 0.0116], ["Pa", "2a", 0, 0, 0], ["Te", "4i", 0.1964, 0, 0.196], ["Te", "4i", 0.4861, 0, 0.24]], "relaxed_in": "r²SCAN+rVV10", "starting_structure": "a calculated one from the Alexandria database"}, "values": {"refractive_index_at_long_wavelengths": 2.61, "electronic_permittivity": 6.79, "refractive_index_at_589_nm": 2.98, "refractive_index_at_589_nm_by_polarisation": {"nearly perpendicular to the ab plane": 2.77, "along b": 3.01, "at 3° from a": 3.15}, "birefringence_at_long_wavelengths": 0.195, "birefringence_at_589_nm": 0.382, "abbe_number": null, "onset_of_direct_absorption_at_1_per_μm_eV": 2.0, "onset_above_band_gap_eV": 0.69, "onset_of_direct_absorption_at_10_per_μm_eV": 2.67, "direct_absorption_at_589_nm_per_μm": 1.7, "efficiency_of_an_ideal_solar_cell_0.5_μm_thick_by_direct_absorption_percent": 17.5}, "ground_state": {"method": "r²SCAN+rVV10", "program": "dft", "energy_above_hull_meV_per_atom": 0, "magnetic_order": "antiferromagnetic"}, "notes_on_the_results": {"notes": ["Every transition is moved up by 0.51 eV, which makes the least direct gap 1.31 eV, as in HSE06. That is also its band gap.", "The transition across r²SCAN+rVV10's least direct gap is weak: its Kane energy 2|p|²/m is 0.02 eV, as a mean over polarisations. The first transition at that point whose mean Kane energy is 1 eV or more lies 1.35 eV higher.", "Direct absorption that is under 1 per μm, but can still matter in a thick piece, begins at the least direct gap of 1.31 eV.", "Some polarisation reaches 1 per μm at 1.33 eV, but from 1.36 to 1.68 eV none does, and only at 2.10 eV do they all. The first polarisation lies at 6° from a and the last nearly perpendicular to the ab plane, 88° apart. In between, the strongest absorption falls back to 0.21 per μm, at 1.48 eV.", "Up to 8 eV, the mean ε₂, smoothed by 0.1 eV, has peaks of 9.0 at 3.5 eV and 8.5 at 5.8 eV.", "Light of 589 nm lies above the direct gap, so the index there is the real part of a complex one, which we haven't tested and which can change fast with the wavelength. The mean index rises by 0.3661 from 656 to 486 nm, for an Abbe number of 5.4, which doesn't count, since the crystal absorbs at or near those wavelengths.", "Sunlight (AM1.5G) offers 35.7 mA/cm² above the band gap of 1.31 eV, of which a film 500 nm thick on a mirror, with no reflection at its front, absorbs 19.1. With only the radiative loss of a perfect absorber with that gap, a film's efficiency would be 17.5%.", "A weaker band lies below the main absorption, and the onset at 1 per μm may be either's.", "The remaining notes are on the crystal's structure and ground state.", "The ground state's moments on protactinium are the spins alone, without the orbital moments that spin–orbit coupling brings. The real moments on protactinium, and their order, may be quite different, or they may vanish.", "The ground state's band edges weren't searched for again with spin–orbit coupling, so its gap with that may be too wide."]}, "run_times": {"this_property": ["HSE06 single point with band energies, 2 runs (18 atoms, 18 k-points, bands at 9 k-points, spin-polarised): 17 to 31 min each on 32 vCPUs (Intel Xeon).", "PBEsol+U single point, 2 runs (18 atoms, 8 k-points, spin-polarised): 32 s to 9.3 min each on 4 vCPUs (Intel Xeon).", "PBEsol+U search for the lowest filling of the orbitals (18 atoms, 8 k-points, spin-polarised, light settings): 7.0 min on 4 vCPUs (Intel Xeon).", "r²SCAN+rVV10 single point with independent-particle optics, with its SCF unconverged (18 atoms, 64 k-points, 127 empty bands, spin-polarised): 11 min on 16 vCPUs (Intel Xeon).", "r²SCAN+rVV10 single point with independent-particle optics, 2 runs (18 atoms, 64 k-points, spin-polarised): 7.0 min (1 k-point for the optics, 54 empty bands) and 51 min (127 empty bands, k·p interpolation between the k-points) on 32 vCPUs.", "Together these used 61 vCPU-hours."]}}